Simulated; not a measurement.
{"formula": "LiAl2PN4", "space_group": "I-42m", "property": "band gap under pressure", "method": {"name": "r²SCAN, from cells of slightly less and more volume with the shape and atoms relaxed, at 0 K", "program": "dft", "known_error": "In our tests of r²SCAN on nine mostly stiff crystals without moments, the gap's dE/d ln V was on average 1.0 eV from the measured one and its dE/dP 7 meV per GPa, though a soft crystal's error per GPa can be many times that."}, "notes": ["The remaining notes are on the crystal's structure and ground state.", "The gap in r²SCAN is typically 20 to 30% too narrow, by our tests."], "caution": "Some of these results are doubtful; see the notes after them.", "structure": {"cell": {"a": 4.465, "c": 7.878}, "sites": [["Li", "2a", 0, 0, 0], ["Al", "4d", 0, 0.5, 0.25], ["P", "2b", 0, 0, 0.5], ["N", "8i", 0.2121, 0.2121, 0.3778]], "relaxed_in": "r²SCAN", "starting_structure": "a calculated one from the Alexandria database"}, "values": {"gap_slope_with_pressure_meV_per_GPa": 2.0, "gap_slope_with_log_volume_eV": -0.38, "least_direct_gap_slope_with_log_volume_eV": 0.64, "hydrostatic_bulk_modulus_GPa": 188}, "ground_state": {"method": "r²SCAN", "program": "dft", "energy_above_hull_meV_per_atom": 3, "band_gap_eV": 3.67, "magnetic_order": "none"}, "notes_on_the_results": {"notes": ["With 2% less and more volume (steps of 0.02 in ln V), and the shape and atoms relaxed, the pressure changes by +3.91 and −3.63 GPa, which is a bulk modulus of 188 GPa. Each 1% of volume changes a by 0.35% and c by 0.30%.", "The r²SCAN gap changes by +7 meV when squeezed and by −8 meV when stretched, so dE/d ln V is −0.38 eV and dE/dP is 2.0 meV per GPa.", "The least direct gap changes by −13 meV when squeezed and by +12 meV when stretched, so its dE/d ln V is 0.64 eV and its dE/dP is −3.4 meV per GPa.", "A slope of under 1 eV in the volume is within the method's error, so even its sign is unsure."]}, "run_times": {"this_property": ["r²SCAN relaxation in a fixed cell, 5 runs (8 atoms, 600 k-points): from 14 s (1 step) to 24 s (3 steps) on 4 vCPUs (Intel Xeon), summing to 91 s.", "r²SCAN single point with band energies, 3 runs (8 atoms, 5×5×5 k-mesh, bands at 51 k-points): 9 to 12 s each on 4 vCPUs (Intel Xeon), summing to 33 s.", "Together these used 8.3 vCPU-minutes."]}}